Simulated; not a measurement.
{"formula": "Sr2PdCuIn4", "space_group": "Amm2", "property": "relaxed structure and formation energy", "method": {"name": "r²SCAN", "program": "dft", "known_error": "On alloys and other crystals with few anions or none in our tests, it missed measured formation enthalpies by 0.05 eV per atom and volumes by 1.5% on average. Its competing phases and elements may have used any of our builds. Put on one zero, their energies agreed within 0.13 meV per atom in nine of ten, but about one magnetic run in fifty ended in another state."}, "notes": ["A learned potential took the relaxation's first steps, and DFT finished it. No distortion of lower symmetry was looked for, except any that an order of spins or orbitals brings, so the crystal may be unstable against one.", "The hull is built from a list of measured and predicted phases of these elements, in the same method. Most of those were relaxed by a learned potential and then loosely by DFT, which in a few left the potential's cell as it was.", "In our tests the cohesive energies of 22 transition metals missed by 0.4 eV per atom on average, and a compound carries its elements' errors in proportion.", "The states at the Fermi level are averaged over about 0.1 eV.", "A label such as Sr1 counts that element's sites, in the structure's order.", "The formation energy is relative to fcc Sr (ferromagnetic in r²SCAN, unlike the real metal; the moments lower that metal by about 8 meV per Sr atom), fcc Pd (ferromagnetic in r²SCAN, unlike the real metal; the moments lower that metal by about 10 meV per Pd atom), fcc Cu and tetragonal In.", "Our list of phases has no other structure of this formula, so none was compared."], "structure": {"cell": {"a": 7.804, "b": 4.466, "c": 11.335}, "sites": [["Sr", "2a", 0, 0, 0], ["Sr", "2b", 0.5, 0, 0.1126], ["Pd", "2a", 0, 0, 0.2775], ["Cu", "2b", 0.5, 0, 0.8318], ["In", "4c", 0.1989, 0, 0.7139], ["In", "4c", 0.3085, 0, 0.4008]], "relaxed_in": "r²SCAN", "before_relaxation": {"source": "a calculated one from the Open Quantum Materials Database", "space_group": "Amm2", "cell": {"a": 7.904, "b": 4.537, "c": 11.2}, "sites": [["Sr", "2a", 0, 0, 0], ["Sr", "2b", 0.5, 0, 0.1191], ["Pd", "2a", 0, 0, 0.2796], ["Cu", "2b", 0.5, 0, 0.8369], ["In", "4c", 0.1989, 0, 0.7127], ["In", "4c", 0.3074, 0, 0.4085]]}}, "values": {"formation_energy_eV_per_atom": -0.545, "energy_above_hull_meV_per_atom": 37, "cohesive_energy_eV_per_atom": 3.19, "band_gap_eV": 0.0, "states_at_fermi_level_per_eV_per_atom": 0.39, "unenhanced_sommerfeld_coefficient_mJ_per_K2_per_mol_of_atoms": 0.92, "density_g_per_cm3": 6.76, "volume_Å3_per_atom": 24.69, "magnetic_order": "none", "dimensions_of_bonding": 3, "is_polar": true, "nearest_neighbours_Å": {"Cu–In": 2.7, "Pd–In": 2.78, "Sr–Pd": 3.14, "Sr–Cu": 3.18}, "neighbours": {"Sr1": "3 Pd (1 at 3.14 and 2 at 3.37 Å), 10 In (4 at 3.47, 2 at 3.59 and 4 at 3.64 Å) and 2 Sr at 4.11 Å", "Sr2": "3 Cu (1 at 3.18 and 2 at 3.34 Å), 10 In (4 at 3.44, 2 at 3.59 and 4 at 3.60 Å) and 2 Sr at 4.11 Å", "Pd": "6 In (2 at 2.78 and 4 at 2.81 Å) and 3 Sr (1 at 3.14 and 2 at 3.37 Å)", "Cu": "6 In (2 at 2.70 and 4 at 2.80 Å) and 3 Sr (1 at 3.18 and 2 at 3.34 Å)", "In1": "1 Cu at 2.70 Å, 2 Pd at 2.81 Å, 3 In (1 at 3.10 and 2 at 3.19 Å) and 5 Sr (2 at 3.44, 1 at 3.59 and 2 at 3.64 Å)", "In2": "1 Pd at 2.78 Å, 2 Cu at 2.80 Å, 3 In (1 at 2.99 and 2 at 3.19 Å) and 5 Sr (2 at 3.47, 1 at 3.59 and 2 at 3.60 Å)"}, "lowest_mixture_of_other_formulas": [{"formula": "SrPdIn2", "space_group": "Cmcm", "share_of_atoms": 0.5, "formation_energy_eV_per_atom": -0.697, "structure_is_from": "the Materials Project"}, {"formula": "SrIn2", "space_group": "P6_3/mmc", "share_of_atoms": 0.375, "formation_energy_eV_per_atom": -0.621, "structure_is_from": "the Materials Project"}, {"formula": "Cu", "share_of_atoms": 0.125}], "energy_above_that_mixture_meV_per_atom": 37}, "notes_on_the_results": {"notes": ["No moments survive from a start with parallel spins."]}, "run_times": {"relaxation_and_ground_state": ["The learned potential PET-MAD, first guess at the structure, which DFT may not use (8 atoms): 16 s on 4 vCPUs (AMD EPYC).", "r²SCAN single point, 4 runs (8 atoms): from 13 s (162 k-points, light settings) to 25 s (540 k-points) on 4 vCPUs (AMD EPYC), summing to 77 s.", "r²SCAN relaxation (8 atoms, 240 k-points, 6 steps): 13 s on 16 vCPUs (AMD EPYC).", "r²SCAN single point with band energies (8 atoms, 240 k-points, bands at 217 k-points): 20 s on 16 vCPUs (AMD EPYC).", "Together these used 15 vCPU-minutes."]}}